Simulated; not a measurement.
{"formula": "MgCdZn2Te4", "space_group": "I-42m", "property": "lattice thermal conductivity", "of": {"temperature_K": 600}, "method": {"name": "the phonons' Boltzmann equation with three-phonon, four-phonon and isotope scattering, and wave-like tunnelling between branches, on forces from r²SCAN+rVV10", "program": "The DFT code, phono3py 4.13 and FourPhonon 1.3, with our own scripts for the force constants", "known_error": "In our tests near 300 K, some in PBEsol, crystals that were too anharmonic for this method or had imaginary modes came out at 0.3 to 4 times the measured value."}, "notes": ["Mg and Cd are ordered here on sites with like surroundings, over which a real sample may mix them at random. The conductivity is the ordered model's. Scattering by disorder is left out, so the disordered alloy's may be several times lower, above all where it mixes unlike masses.", "Wavevectors q are in the reciprocal axes of the conventional cell.", "The values leave out spin–orbit coupling.", "The remaining notes are on the crystal's structure and ground state.", "The gap in r²SCAN+rVV10 is typically 20 to 30% too narrow, by our tests.", "With spin–orbit coupling a gap in r²SCAN+rVV10 is usually too narrow, so it needn't be nearer the real one than the gap without."], "caution": "Some of these results are doubtful; see the notes after them.", "structure": {"cell": {"a": 6.249, "c": 12.684}, "sites": [["Mg", "2a", 0, 0, 0], ["Cd", "2b", 0, 0, 0.5], ["Zn", "4d", 0, 0.5, 0.25], ["Te", "8i", 0.2469, 0.2469, 0.134]], "relaxed_in": "r²SCAN+rVV10", "starting_structure": "a calculated one from the Alexandria database"}, "values": {"conductivity_W_per_m_K": null}, "ground_state": {"method": "r²SCAN+rVV10", "program": "dft", "energy_above_hull_meV_per_atom": 17, "magnetic_order": "none"}, "notes_on_the_results": {"notes": ["The conductivity isn't settled, since in displacements as large as thermal motion's at 600 K the cubic forces are 31.9% of the harmonic ones, and we trust force constants of the lattice at rest only up to 30%. Its phonons' widths are on average 3.5% of their frequencies. The fitted force constants give no imaginary phonon.", "The solution itself came to 2.71 W/(m K), as a mean over directions. That and the figures below may be far off, and count as no values. In our tests, crystals that were too anharmonic mostly came out at 0.4 to 0.9 times their measured conductivities, but CuI at 4 times. The force constants were fitted to the forces in 140 randomly displaced supercells, with Born charges found by perturbation theory with r²SCAN.", "By direction, the solution came to 2.81 W/(m K) in the plane of a and b, and 2.52 along c.", "The heat capacity is 1.32 MJ/(m³ K). In displacements as large as classical thermal motion's, the cubic forces are 32% of the harmonic ones. The strongest bonds set that figure, which says little of a loosely held atom. Over all the modes, most of which carry little heat, the phonons' widths are on average 3.5% of their frequencies, and would be 1.3% without four-phonon scattering. Four-phonon collisions make 31% of the scattering of those that carry the heat.", "Half of the heat is carried by phonons below 26 cm⁻¹, and nine tenths below 71, in a spectrum that reaches 286 and whose widest gap runs from 190 to 252. Half is carried by free paths of over 74 nm, in modes that hold 0.74% of the heat capacity. Half is carried by phonons that are faster than 1.8 km/s, and half by those that live longer than 41 ps. These medians follow whichever modes still carry the heat, so more scattering can raise them.", "By frequency, in steps of 10 cm⁻¹ from zero, the shares of the heat are 7, 24, 27, 19, 4, 4, 4, 2, 2 and 2%, with 3% above 100. By branch, counted from the lowest at each wavevector, the first 6 carry 30, 28, 22, 2, 2 and 2%, and the other 18 together 15%.", "These are the 8 modes with the largest shares of the heat on this mesh of 1,210 wavevectors, each with its number of equivalent wavevectors, its frequency, speed and lifetime, and their joint share: branch 3 at q = (1/11, 0, 0), ×4, 16 cm⁻¹, 3.4 km/s, 100 ps, 4.3%; branch 3 at q = (1/11, 0, 1/5), ×8, 26 cm⁻¹, 3.5 km/s, 48 ps, 4.0%; branch 1 at q = (1/11, 0, 0), ×4, 10 cm⁻¹, 2.0 km/s, 220 ps, 3.5%; branch 2 at q = (1/11, 0, 0), ×4, 10 cm⁻¹, 1.9 km/s, 210 ps, 3.0%; branch 3 at q = (1/11, 1/11, 0), ×4, 25 cm⁻¹, 3.5 km/s, 73 ps, 3.0%; branch 3 at q = (0, 0, 1/5), ×2, 18 cm⁻¹, 3.5 km/s, 95 ps, 2.4%; branch 3 at q = (1/11, 1/11, 1/5), ×8, 33 cm⁻¹, 3.5 km/s, 30 ps, 2.2%; branch 1 at q = (1/11, 0, 1/5), ×8, 10 cm⁻¹, 1.5 km/s, 140 ps, 2.1%. The modes nearest Γ also stand for the longer waves that the mesh misses, so their shares, and those of the lowest frequencies, depend on the mesh. The four-phonon rates are sampled at random, so the lifetime and share of a mode that is scattered mostly that way can be far off.", "It would be 50% higher without four-phonon scattering, 1% higher with one isotope of each element, and the same by relaxation times, which treat every collision as resisting the flow. Tunnelling between modes gives 4% of it, or 0.12 W/(m K), which is left out of the shares of the heat above. Our own correction for the longest sound waves, which phono3py's mesh samples poorly, gives 13% of the conductivity. In grains of 100 nm, whose walls scatter every phonon, it is 1.58 W/(m K), or 58% as much. Of the heat in those grains, tunnelling aside, half is carried below 34 cm⁻¹ and nine tenths below 86, and the lowest three branches carry 65%. With the bulk crystal's tunnelling, the conductivity within such a grain is 1.67 W/(m K) along a, 1.67 along b and 1.41 along c. Tunnelling isn't calculated again for the mean values without four-phonon scattering, with one isotope of each element and in grains, but is held at 0.12 W/(m K).", "By the fitted force constants, the lowest optical mode at Γ is 47 cm⁻¹, moving the atoms mostly perpendicular to c, with 49% of its kinetic energy on Te, 28% on Cd and 21% on Zn; and the lowest mode of the waves that double the cell, at q = (1/2, 1/2, 0), is 34 cm⁻¹, moving the atoms mostly perpendicular to c, with 56% of its kinetic energy on Te and 39% on Cd. Under 40 cm⁻¹ the fit can be off by tens of cm⁻¹, and can hide a weak instability.", "A separate calculation of its harmonic spectrum, by frozen waves, found no imaginary mode at its own wavevectors."]}, "run_times": {"this_property": ["Drawing of randomly displaced supercells: 1 s on 4 vCPUs (AMD EPYC).", "r²SCAN+rVV10 single point, 128 runs: from 9 s (24 atoms, 12 k-points) to 26 s (40 atoms, 16 k-points) on 16 vCPUs (AMD EPYC), summing to 31 min.", "r²SCAN+rVV10 single point, 16 runs (24 atoms, 9 k-points): 22 to 30 s each on 4 vCPUs (AMD EPYC), summing to 6.8 min.", "r²SCAN DFPT permittivity and Born charges with their ground state (8 atoms, 75 k-points, 6×6×6 k-mesh for the density and further k-points of its own for the field's response): 36 s on 16 vCPUs (AMD EPYC).", "phono3py and FourPhonon, phonon Boltzmann transport with three-phonon scattering and randomly sampled four-phonon processes, after a fit of force constants to given forces (8 atoms, 1,210 three-phonon q-points): 2.6 min on 16 vCPUs (Intel Xeon).", "Together these used 9.6 vCPU-hours."]}}